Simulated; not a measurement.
{"formula": "Ba2VSe4", "space_group": "P2_1/m", "property": "refractive index and optical absorption", "method": {"name": "r²SCAN+rVV10 by independent particles, moved to HSE06's gap, without excitons, local fields, phonons or spin–orbit coupling", "program": "dft"}, "notes": ["HSE06 can open a false gap in a magnetic chalcogenide, pnictide or intermetallic compound of V, Cr, Fe, Co or Ni that is really a metal, or make a real gap far too wide: in one of our tests three times the measured one.", "Coordinates of k are in the reciprocal axes of the conventional cell.", "The remaining notes are on the crystal's structure and ground state.", "r²SCAN+rVV10 can choose the wrong magnetic order, or give one to a crystal that really has none."], "caution": "Some of these results are doubtful; see the notes after them.", "values": {"refractive_index_at_589_nm": null, "onset_of_direct_absorption_at_1_per_μm_eV": null}, "structure": {"cell": {"a": 6.949, "b": 6.888, "c": 9.328, "beta": 109.42}, "sites": [["Ba", "2e", 0.1964, 0.25, 0.4156], ["Ba", "2e", 0.2907, 0.25, 0.9617], ["V", "2e", 0.7013, 0.25, 0.7863], ["Se", "2e", 0.862, 0.25, 0.0511], ["Se", "2e", 0.9182, 0.25, 0.6407], ["Se", "4f", 0.477, 0.5083, 0.7203]], "relaxed_in": "r²SCAN+rVV10", "starting_structure": "a calculated one from the Alexandria database"}, "ground_state": {"method": "r²SCAN+rVV10", "program": "dft", "energy_above_hull_meV_per_atom": 3, "magnetic_order": "ferromagnetic", "kind_of_order_is_decided_in_this_method": false}, "notes_on_the_results": {"notes": ["The unshifted direct gap is under 0.15 eV. The dipoles grow as one over that gap, and a shift doesn't shrink them, so the absorption near the edge can be far too high. So none of the figures in these notes is given as a value.", "Optical spectrum by independent particles, in the DFT code with r²SCAN+rVV10, without excitons, local fields, phonons or spin–orbit coupling. Every transition is moved up by 1.21 eV, which makes the least direct gap 1.33 eV, as in HSE06. That is also its band gap.", "The transition across r²SCAN+rVV10's least direct gap, at a point near k = (0.03, 0.14, −0.31), is weak: its Kane energy 2|p|²/m is 0.07 eV, as a mean over polarisations. The first one at that point whose mean Kane energy is 1 eV or more lies 3.00 eV higher. But absorption is strong just above that gap, from transitions at other k-points, so this one doesn't describe the edge, which is given no Kane energy.", "Averaged over polarisations, absorption reaches 1 per μm (10⁴ cm⁻¹) at 1.33 eV, which is at the band gap of 1.33 eV, and 10 per μm at 1.35 eV. At 589 nm (2.10 eV) it is 3.6 per μm.", "The polarisations' onsets lie close together: their spread, from where one reaches 1 per μm to where all do, is 0.01 eV.", "Up to 8 eV, the mean ε₂ has peaks of 8.2 at 1.4 eV, 2.0 at 2.9 eV and 7.1 at 4.4 eV.", "With the ions held, the mean permittivity is 7.12 in the static limit, for a long-wave index of 2.67 and a birefringence of 0.404. At 589 nm the mean refractive index is 2.39 (2.18 nearly perpendicular to the ac plane, 2.40 nearly perpendicular to the bc plane and 2.57 at 6° from c), with a birefringence of 0.391. That photon's energy lies above the direct gap, so the index there is the real part of a complex one, and can change fast with the wavelength. The mean index rises by 0.3328 from 656 to 486 nm, for an Abbe number of 4.2, which doesn't count, since the crystal absorbs at or near those wavelengths.", "Sunlight (AM1.5G) offers 35.2 mA/cm² above the band gap of 1.33 eV, of which a film 500 nm thick on a mirror, with no reflection at its front, absorbs 34.9. With only the radiative loss of a perfect absorber with that gap, the film's efficiency would be 33.3%.", "The shift exceeds the gap that it corrects, so the strength of the absorption near the edge is uncertain. In a magnet one shift for all transitions is crude, and those within an ion's own shell, which colour many such crystals, are missing. Its magnetic order, with its orbitals, has less symmetry than the given structure, and so adds to any difference between polarisations. Domains, or warmth, would average that part out.", "The remaining notes are on the crystal's structure and ground state.", "The magnetic order is undecided, since an order that lay near or below parallel spins in rougher runs has no final run on this structure.", "A distortion to a lower symmetry shifts atoms by up to 0.01 Å, which is averaged out in the structure that is given.", "Calculated moments can open a gap as narrow as this crystal's in one that is really a metal, as r²SCAN's do in TaSe₂, though a real gap may also be wider."], "on_the_method": {"known_error": "Our tests don't cover a spectrum that fails its checks."}}, "run_times": {"this_property": ["HSE06 single point with band energies (14 atoms, 18 k-points, bands at 10 k-points, spin-polarised): 2.8 min on 16 vCPUs (AMD EPYC).", "r²SCAN+rVV10 single point with independent-particle optics, with its SCF unconverged, 2 runs (14 atoms, 245 k-points, 104 empty bands, spin-polarised): 13 to 21 min each on 16 vCPUs (AMD EPYC).", "r²SCAN+rVV10 single point with independent-particle optics (14 atoms, 245 k-points, 104 empty bands, spin-polarised): 56 min on 32 vCPUs (Intel Xeon).", "r²SCAN+rVV10 single point with independent-particle optics (14 atoms, 245 k-points, 1 k-point for the optics, 49 empty bands, spin-polarised): 4.3 min on 16 vCPUs (AMD EPYC).", "Together these used 41 vCPU-hours."]}}